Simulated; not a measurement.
{"reaction": "BI → B + I", "what": "Loss of I from boron monoiodide as a radical, in the gas", "about": "Each species is calculated as one uncharged molecule in vacuum, in its lowest form found, whatever its form in a real solid, liquid or vapour. Molecules are chosen to fill series, and some have never been made.", "series": ["Loss of I from MI as a radical, in the gas", "Loss of X from BX as a radical, in the gas", "Loss of I from BIₙ as a radical, in the gas"], "method": {"program": "The DFT code, in Gaussian basis sets, with all electrons and scalar relativity (X2C).", "structures": "Shapes, conformers and spins were searched with the learned potential OrbMol-v2. The lowest few of each spin were then relaxed in PBE0-D3(BJ), which also gave the harmonic vibrations. That used x2c-TZVPPall on C and H, and the energies' basis on other atoms.", "energies": "Single points on those structures, each with a search for lower electronic states, in x2c-TZVPPall (quadruple zeta from K on) with added diffuse functions, and with no counterpoise correction. Open shells are unrestricted, and so is a singlet where that lowers it. Each species has the spin that is lowest in ωB97M-V, which is the main method. ωB97M(2) is a double hybrid.", "CCSD(T)": "On restricted Hartree–Fock orbitals, in x2c-TZVPPall, plus MP2's change on going to x2c-QZVPPall with added diffuse functions. Hf to Hg instead have cc-pwCVTZ-PP and cc-pwCVQZ-PP, with core potentials. The valence is correlated, with any shells just under it, and the rest is frozen. It isn't extrapolated to a complete basis.", "thermal_terms": "An ideal gas at 1 bar, of rigid rotors with PBE0-D3(BJ)'s unscaled harmonic vibrations. The entropy of modes under about 100 cm⁻¹ is damped by Grimme's formula. Only one conformer counts, so entropies and free energies of floppy molecules are rough. All the methods share these terms, and the spin–orbit shift.", "charges_and_bond_orders": "Intrinsic charges and spin populations come from the DFT code's own form of intrinsic atomic orbitals, and bond orders are Wiberg–Mayer indices in similar orbitals.", "spin_orbit_coupling": "Its shift is that of self-consistent two-component PBE0, in a triple-zeta basis with spin–orbit core potentials on heavy atoms. A light degenerate radical has its first-order lowering instead, and a free F, Cl or Br atom has its hydride's shift plus that lowering (an atom's from the DFT code's built-in PBE atom)."}, "check_against_measurements": "This reaction counts as unchecked, as the check had too few cases like it. On 36 measured main-group bond enthalpies (nearly all to H, halogens or alkyls, and none of them to Ga or In), ωB97M-V is off by a mean of 10 kJ/mol (3.1%), and passes the marks that were set beforehand.", "check_of_the_search": "Of 139 random reactions that were searched again, with 2.5 times the effort and other random starts, 0 of 263 species and 2 of 32 saddles came out over 4 kJ/mol lower. The largest fall in a barrier was 41 kJ/mol (13%). The reaction enthalpies moved by a mean of 0.1 kJ/mol (0.04%). That leaves out 1 whose repeat hadn't ended.", "products_less_reactants": {"enthalpy_at_298_K_kJ_per_mol": {"ωB97M-V": 322.2, "PBE0-D3(BJ)": 334.2, "r²SCAN-D4": 333.8, "ωB97M(2)": 329.2, "CCSD(T)": 327.2}, "agreement": "The 5 values agree on its sign. They span 12 kJ/mol, or 4% of ωB97M-V's.", "its_parts_kJ_per_mol": {"ωB97M-V electronic energy": 354.0, "spin–orbit shift": -31.7, "PBE0-D3(BJ) zero-point energy": -3.5, "heating to 298 K": 3.4}, "PBE0-D3(BJ)_entropy_at_298_K_J_per_mol_K": 101, "ωB97M-V_Gibbs_energy_at_1_bar_kJ_per_mol": {"298 K": 292, "500 K": 271, "700 K": 250}, "D3(BJ)_dispersion's_part_of_PBE0's_value_kJ_per_mol": 3.2}, "the_broken_bond_in_PBE0-D3(BJ)": {"ligand": "I", "distances_Å": {"B–I": 2.133}, "bond_order": 1.68, "relaxed_force_constant_N_per_m": 201, "ligand's_intrinsic_charge_e": 0.15, "ligand's_Bader_charge_e": -0.3, "electronic_energy_to_part_the_unrelaxed_fragments_kJ_per_mol": 365, "their_relaxation_afterwards_kJ_per_mol": {"the rest": 0, "the ligand": 0}}, "ceilings_on_the_rate": {"method": "A rough ceiling, as no path was searched: the equilibrium constant, times the rate at which the two products would rejoin if every collision of hard spheres 5 Å across did so, and at most kT/h. A barrier to rejoining, a change of spin or the need to line up makes the real rate lower, perhaps by powers of ten. It's the forward rate alone, in the high-pressure limit, so a small molecule at a reactor's pressure can be far slower, and a surface far faster. The rates aren't checked against measurements, and an error of 10 kJ/mol changes one 8-fold at 300 °C. The methods share their entropies, whose error can be tenfold too, and isn't in the spread.", "200 °C": {"log10_of_the_rate_per_s": {"ωB97M-V": -20.2, "PBE0-D3(BJ)": -21.5, "r²SCAN-D4": -21.5, "ωB97M(2)": -20.9, "CCSD(T)": -20.7}, "spread_across_methods_in_powers_of_ten": 1.3, "in_ωB97M-V": {"set_by": "the products' parting", "ΔH_kJ_per_mol": 323, "log10_of_the_prefactor_of_exp(−ΔH/RT)_per_s": 15.5}}, "300 °C": {"log10_of_the_rate_per_s": {"ωB97M-V": -14.0, "PBE0-D3(BJ)": -15.1, "r²SCAN-D4": -15.0, "ωB97M(2)": -14.6, "CCSD(T)": -14.4}, "spread_across_methods_in_powers_of_ten": 1.1, "in_ωB97M-V": {"set_by": "the products' parting", "ΔH_kJ_per_mol": 324, "log10_of_the_prefactor_of_exp(−ΔH/RT)_per_s": 15.5}}, "400 °C": {"log10_of_the_rate_per_s": {"ωB97M-V": -9.6, "PBE0-D3(BJ)": -10.6, "r²SCAN-D4": -10.5, "ωB97M(2)": -10.2, "CCSD(T)": -10.0}, "spread_across_methods_in_powers_of_ten": 0.9, "in_ωB97M-V": {"set_by": "the products' parting", "ΔH_kJ_per_mol": 324, "log10_of_the_prefactor_of_exp(−ΔH/RT)_per_s": 15.6}}}, "species": [{"species": "BI", "name": "boron monoiodide", "formula": "BI", "spin": "singlet", "spins_tried": ["singlet", "triplet"], "starts_relaxed": {"by the learned potential": 14, "by DFT, until clearly higher": 2}, "in_PBE0-D3(BJ)": {"bonds_to_the_centre": [{"ligand": "I", "count": 1, "distances_Å": {"B–I": 2.133}, "bond_order": 1.68, "relaxed_force_constant_N_per_m": 201, "ligand's_intrinsic_charge_e": 0.15}], "centre's_charge_e": {"intrinsic": -0.15, "Bader": 0.3}, "dipole_moment_D": 1.39, "highest_filled_level_eV": -7.21, "orbital_gap_eV": 4.84, "zero_point_energy_kJ_per_mol": 3.5, "entropy_at_298_K_J_per_mol_K": 233, "strongest_harmonic_infrared_bands_[cm⁻¹,km/mol]": [[586, 184]], "atoms_Å": "B 0.000 0.000 0.000; I -0.984 1.182 1.478"}}, {"species": "B", "name": "boron atom", "formula": "B", "spin": "doublet", "⟨S²⟩_in_ωB97M-V": 0.751, "spins_tried": ["doublet", "quartet"], "in_PBE0-D3(BJ)": {"centre's_intrinsic_spin_population": 1.0, "dipole_moment_D": 0.0, "highest_filled_level_eV": -5.36, "orbital_gap_eV": 2.91, "zero_point_energy_kJ_per_mol": 0.0, "entropy_at_298_K_J_per_mol_K": 153, "atoms_Å": "B 0.000 0.000 0.000"}}, {"species": "I", "name": "iodine atom", "formula": "I", "smiles": "[I]", "spin": "doublet", "⟨S²⟩_in_ωB97M-V": 0.753}], "run_times": ["search over shapes, conformers and spins, with the learned potential OrbMol-v2 (2 atoms): 12 s on 4 vCPUs (AMD EPYC).", "PBE0-D3(BJ) relaxations and vibrations, in the DFT code, 3 runs (1 to 2 atoms): 5 to 22 s each on 4 vCPUs (AMD EPYC).", "single points in four functionals, with PBE0's charges and bond orders, in the DFT code, 3 runs (1 to 2 atoms): 4 to 17 s each on 4 vCPUs (AMD EPYC).", "PBE0 single points without and with spin–orbit coupling, in the DFT code, 3 runs (1 to 2 atoms): 3 to 5 s each on 4 vCPUs (AMD EPYC).", "CCSD(T) in a triple-zeta basis, and MP2 in a quadruple-zeta one, in the DFT code, 3 runs (1 to 2 atoms): 5 to 6 s each on 4 vCPUs (AMD EPYC).", "PBE0-D3(BJ) single points of the two unrelaxed fragments, in the DFT code (1 atoms): 3 s on 4 vCPUs (AMD EPYC)."]}